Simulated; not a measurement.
{"molecule": "Mg(vinyl)Cl", "what": "The cross section and rate for the ionisation of chloro(vinyl)magnesium by electrons, with its polarisability, in the gas", "formula": "C2H3ClMg", "ligands": {"vinyl": "vinyl"}, "about": "Each species is calculated as one molecule in vacuum, in its lowest form found. Molecules are chosen to fill series, and some have never been made.", "series": ["The ions of M(vinyl)Cl, in the gas", "The ions of MgClX, in the gas", "The ions of Mg(vinyl)X, in the gas", "The ions of Mg(vinyl)₂₋ₙClₙ, in the gas"], "method": {"structure": "The lowest form found of the neutral, a singlet, from starts that the learned potential OrbMol-v2 proposed. It was relaxed in ωB97X-D3(BJ), in PySCF.", "cross_section": "The binary-encounter-Bethe (BEB) model of Kim and Rudd (Phys. Rev. A 50, 3954), a formula with no fitted constant, on the binding and kinetic energies of Hartree–Fock orbitals from PySCF 2.15.1. Those are in def2-TZVP. The level with the largest share (97%) of the orbital that ωB97X-D3(BJ)'s ion lacks is moved to ωB97M-V's vertical ionisation energy, as is any that lies above that, and the others keep Hartree–Fock's energies, which are often too deep. The rates depend strongly on those levels, so they're rougher than the peak. It's the total over all the ions that a collision gives, but leaves out excitation followed by autoionisation. Orbitals of like energies are listed together. Atoms beyond Ne have that basis uncontracted, and SBKJC core potentials, after Huo and Kim (Chem. Phys. Lett. 319, 576). Ionisation from those cores is left out.", "on_G₀W₀'s_levels": "The same sum, on ωB97X-D3(BJ)'s orbitals in that basis, with their binding energies from PySCF's G₀W₀ (density-fitted, by analytic continuation), and with no level moved. Each estimates a band of the photoelectron spectrum, without spin–orbit coupling, though beyond about 20 eV a real band often breaks up into satellites. Levels that DFT puts deeper than 40 eV only keep DFT's energies, and are marked so. A level's make-up is Löwdin's, in the free atoms' orbitals.", "dipole_and_polarisability": "ωB97M-V without its VV10 term, in PySCF, with all electrons in x2c-TZVPPall and diffuse functions. The polarisability is the electronic part alone, from the dipole in small static fields."}, "checks_against_measurements": ["On 13 measured peak cross sections of main-group molecules (etchants, CO2 and halides of Si, Ga, Ge and Sn), BEB on Hartree–Fock's levels is off by a mean of 1.54 Å² (20.6%), and it misses the limits that were set beforehand (20% in values, 50% in their differences, and 85% of those with the right sign). Its mean signed error is -9.8%, and its largest is 3.71 Å². Its differences between related molecules are 38% off, and 10 of the 11 that are clearly not zero have the right sign. On those 13, BEB on G₀W₀'s levels is off by 22.7%, and misses the limits too. On 7 more (alcohols, oxides of nitrogen and C2H2), which are too few to judge, the two are off by 12.5% and 20.6%, or 16.1% and 19.5% with a rough value for SiMe4.", "The rates, and the cross sections away from the peak, aren't checked.", "On 240 measured photoelectron bands up to 20 eV, of 50 small closed-shell molecules with no metal (matched in order), G₀W₀ is off by a mean of 0.24 eV (1.6%) and at most 1.0 eV, which passes the limit of 3% that was set beforehand. On 58 measured first bands of closed shells, many with heavy atoms, G₀W₀ is off by a mean of 0.15 eV (1.3%) and at most 0.5 eV, which passes the limit of 3% that was set beforehand. Radicals' aren't checked.", "On 16 measured polarisabilities (of hydrides, halides, three metallocenes and OsO4), ωB97M-V is off by a mean of 0.31 Å³ (3.6%), which passes the limit of 6% that was set beforehand, as do its trends. It had no case like this one, so this counts as unchecked."], "vertical_ionisation_energy_eV": {"ωB97M-V": 9.97, "PBE0-D3(BJ)": 9.76, "r²SCAN-D4": 9.55, "B2GP-PLYP-D3(BJ)": 9.93, "CCSD(T)": 9.95}, "Hartree–Fock_orbitals_[binding_eV,kinetic_eV,electrons]": [[10.0, 24.6, 2], [10.7, 27.1, 2, "moved to the ionisation energy"], [11.9, 21.6, 4], [13.1, 21.0, 2], [14.9, 32.0, 2], [16.7, 26.2, 2], [20.6, 33.0, 2], [27.6, 40.3, 2], [28.2, 14.3, 2], [305.2, 436.0, 4]], "BEB_cross_section_Å²": {"10 eV": 0.00396, "12 eV": 0.629, "15 eV": 2.29, "20 eV": 4.96, "30 eV": 8.33, "50 eV": 10.7, "70 eV": 11.0, "100 eV": 10.4, "200 eV": 7.88, "500 eV": 4.47, "1000 eV": 2.67}, "its_peak": {"eV": 64, "Å²": 11.0}, "BEB_rate_coefficient_for_Maxwellian_electrons_m³_per_s": {"kT = 2 eV": {"value": 3.6e-16, "with_the_methods'_highest_and_lowest_ionisation_energies": [3.6e-16, 4.1e-16]}, "kT = 3 eV": {"value": 2.9e-15, "with_the_methods'_highest_and_lowest_ionisation_energies": [2.9e-15, 3.1e-15]}, "kT = 5 eV": {"value": 1.8e-14, "with_the_methods'_highest_and_lowest_ionisation_energies": [1.8e-14, 1.9e-14]}, "kT = 10 eV": {"value": 8.6e-14, "with_the_methods'_highest_and_lowest_ionisation_energies": [8.6e-14, 8.8e-14]}}, "on_G₀W₀'s_levels": {"G₀W₀_levels_[binding_eV,kinetic_eV,electrons,make-up]": [[10.2, 27.0, 4, "80% C 2p"], [11.4, 21.7, 4, "98% Cl 3p"], [12.6, 21.1, 2, "86% Cl 3p"], [13.8, 32.6, 2, "64% C 2p, 28% H 1s"], [15.5, 26.4, 2, "68% C 2p, 26% H 1s"], [18.6, 33.8, 2, "32% H 1s, 32% C 2p"], [23.9, 14.4, 2, "95% Cl 3s"], [23.9, 40.9, 2, "67% C 2s"], [279.2, 435.5, 4, "99% C 1s", "DFT's"]], "BEB_cross_section_Å²": {"12 eV": 0.642, "15 eV": 2.45, "20 eV": 5.32, "30 eV": 8.97, "50 eV": 11.5, "70 eV": 11.7, "100 eV": 11.0, "200 eV": 8.34, "500 eV": 4.72, "1000 eV": 2.81}, "its_peak": {"eV": 64, "Å²": 11.7}, "BEB_rate_coefficient_for_Maxwellian_electrons_m³_per_s": {"kT = 2 eV": 3.7e-16, "kT = 3 eV": 3e-15, "kT = 5 eV": 1.9e-14, "kT = 10 eV": 9.2e-14}, "agreement": "Its first level, at 10.16 eV, is 2% above ωB97M-V's vertical ionisation energy. Its peak is 7% above that on Hartree–Fock's levels, and its rate at kT = 3 eV is 5% above theirs."}, "in_ωB97M-V": {"dipole_moment_D": 2.03, "mean_polarisability_Å³": 9.53}, "atoms_in_ωB97X-D3(BJ)_Å": "Mg 0.000 0.000 0.000; C -1.658 0.451 -2.429; C -0.820 1.040 -1.569; H -2.109 0.978 -3.271; H -1.948 -0.596 -2.347; H -0.621 2.094 -1.776; Cl 0.835 -1.162 1.653", "run_times": ["ωB97X-D3(BJ) relaxations of a neutral species, with its vibrations, and its single points in four functionals and with spin–orbit coupling, and its ions at that structure, its Hartree–Fock orbitals and its dipole in small fields, in PySCF (7 atoms): 268 s on 4 vCPUs (AMD EPYC).", "ωB97X-D3(BJ) single points of a neutral and its cation, with the neutral's Hartree–Fock orbitals and G0W0 levels, in PySCF (7 atoms): 47 s on 4 vCPUs (Intel Xeon)."]}